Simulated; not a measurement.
{"formula": "La6BiSb2As3", "space_group": "C2/m", "property": "relaxed structure and formation energy", "method": {"name": "r²SCAN+rVV10", "program": "dft"}, "notes": ["A learned potential took the relaxation's first steps, and DFT finished it. No distortion of lower symmetry was looked for, except any that an order of spins or orbitals brings, so the crystal may be unstable against one.", "The values with spin–orbit coupling rest on a further run, with no atom moved. All the others leave it out.", "The hull is built from a list of measured and predicted phases of these elements, in the same method. Most of those were relaxed by a learned potential and then loosely by DFT, which in a few left the potential's cell as it was.", "Without spin–orbit coupling, which lowers free atoms of Tl, Pb, Bi and Po, the cohesive energy is too high.", "The states at the Fermi level are averaged over about 0.1 eV.", "A label such as La1 counts that element's sites, in the structure's order.", "Our list of phases has no other structure of this formula, so none was compared."], "values": {"formation_energy_eV_per_atom": -1.622, "energy_above_hull_meV_per_atom": 19, "cohesive_energy_eV_per_atom": 5.18, "band_gap_eV": 0.0, "states_at_fermi_level_per_eV_per_atom": 0.07, "unenhanced_sommerfeld_coefficient_mJ_per_K2_per_mol_of_atoms": 0.16, "density_g_per_cm3": 6.48, "volume_Å3_per_atom": 32.26, "magnetic_order": "none", "formation_energy_with_spin_orbit_eV_per_atom": -1.626, "band_gap_with_spin_orbit_eV": 0.0, "states_at_fermi_level_with_spin_orbit_per_eV_per_atom": 0.1, "dimensions_of_bonding": 3, "is_polar": false, "nearest_neighbours_Å": {"La–As": 3.1, "La–Sb": 3.24, "La–Bi": 3.27}, "neighbours": {"La1": "3 As (2 at 3.12 and 1 at 3.13 Å) and 3 Sb at 3.24 Å", "La2": "3 As (1 at 3.10 and 2 at 3.13 Å), 2 Sb at 3.25 Å and 1 Bi at 3.27 Å", "La3": "3 As (2 at 3.10 and 1 at 3.12 Å), 1 Sb at 3.25 Å and 2 Bi at 3.27 Å", "Bi": "6 La at 3.27 Å [octahedron, angles 87 to 93°]", "Sb": "6 La (3 at 3.24 and 3 at 3.25 Å) [octahedron, angles 87 to 93°]", "As1 and As2": "6 La at 3.10 to 3.13 Å [AsLa₆ octahedron]"}, "lowest_mixture_of_other_formulas": [{"formula": "LaAs", "space_group": "Fm-3m", "share_of_atoms": 0.5, "formation_energy_eV_per_atom": -1.834, "structure_is_from": "the Materials Project"}, {"formula": "LaSb", "space_group": "Fm-3m", "share_of_atoms": 0.333, "formation_energy_eV_per_atom": -1.52, "structure_is_from": "the Materials Project"}, {"formula": "LaBi", "space_group": "Fm-3m", "share_of_atoms": 0.167, "formation_energy_eV_per_atom": -1.305, "structure_is_from": "the Materials Project"}], "energy_above_that_mixture_meV_per_atom": 19}, "structure": {"cell": {"a": 19.654, "b": 4.49, "c": 9.029, "beta": 103.65}, "sites": [["La", "4i", 0.1638, 0, 0.5913], ["La", "4i", 0.1711, 0, 0.076], ["La", "4i", 0.4967, 0, 0.2613], ["Bi", "2a", 0, 0, 0], ["Sb", "4i", 0.3334, 0, 0.6666], ["As", "2c", 0, 0, 0.5], ["As", "4i", 0.3334, 0, 0.1669]], "relaxed_in": "r²SCAN+rVV10", "before_relaxation": {"source": "a calculated one from the Alexandria database", "space_group": "C2/m", "cell": {"a": 19.708, "b": 4.499, "c": 9.053, "beta": 103.82}, "sites": [["La", "4i", 0.1637, 0, 0.5914], ["La", "4i", 0.1716, 0, 0.076], ["La", "4i", 0.4965, 0, 0.2621], ["Bi", "2a", 0, 0, 0], ["Sb", "4i", 0.3335, 0, 0.6668], ["As", "2c", 0, 0, 0.5], ["As", "4i", 0.3334, 0, 0.1671]]}}, "notes_on_the_results": {"notes": ["Through its 3 As, each La shares edges with 3 La, and corners with 9 La (La–As–La 92 to 180°). That count leaves out Bi and Sb.", "The formation energy is relative to double hcp La, rhombohedral Bi, rhombohedral Sb and grey As.", "No lower state came from starting with parallel spins.", "It has no gap, as the valence and conduction bands overlap, by at least 0.26 eV.", "With spin–orbit coupling it has no gap, as the valence and conduction bands overlap by at least 0.34 eV. Without it there is none, as they overlap by at least 0.26 eV. The two overlaps come from different k-points, so a change in them needn't all be the coupling's."], "on_the_method": {"known_error": "On compounds with a large volume per atom in our tests, it missed measured formation enthalpies by 0.06 eV per atom and volumes by 1.7% on average. Its competing phases and elements may have used any of our builds. Put on one zero, their energies agreed within 0.13 meV per atom in nine of ten, but about one magnetic run in fifty ended in another state."}}, "run_times": {"relaxation_and_ground_state": ["The learned potential PET-MAD, first guess at the structure, which DFT may not use (12 atoms): 9 s on 4 vCPUs (AMD EPYC).", "r²SCAN+rVV10 single point (12 atoms, 24 k-points, spin-polarised): 22 s on 4 vCPUs (AMD EPYC).", "r²SCAN+rVV10 single point, 4 runs (12 atoms): from 8 s (96 k-points, light settings) to 26 s (270 k-points) on 16 vCPUs, summing to 66 s.", "r²SCAN+rVV10 relaxation (12 atoms, 108 k-points, 5 steps): 12 s on 16 vCPUs (AMD EPYC).", "r²SCAN+rVV10 single point with band energies, 2 runs (12 atoms, 135 k-points): 15 s (bands at 28 k-points) and 24 s (bands at 196 k-points) on 16 vCPUs (AMD EPYC).", "r²SCAN+rVV10 single point with density of states (12 atoms, 80 k-points, 640-point k-mesh for the density of states): 24 s on 16 vCPUs (AMD EPYC).", "r²SCAN+rVV10+SOC single point with density of states (12 atoms, 80 k-points, 640-point k-mesh for the density of states): 70 s on 16 vCPUs (AMD EPYC).", "r²SCAN+rVV10+SOC single point with band energies (12 atoms, 80 k-points, bands at 11 k-points): 38 s on 16 vCPUs (AMD EPYC).", "Together these used 68 vCPU-minutes."]}}